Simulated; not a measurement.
{"formula": "Pb2B2S5", "space_group": "P4_12_12", "property": "relaxed structure and formation energy", "method": {"name": "r²SCAN", "program": "dft", "known_error": "On compounds other than oxides and halides in our tests, it missed measured formation enthalpies by 0.06 eV per atom and volumes by 1.6% on average. Its competing phases and elements may have used any of our builds. Put on one zero, their energies agreed within 0.13 meV per atom in nine of ten, but about one magnetic run in fifty ended in another state."}, "notes": ["A learned potential took the relaxation's first steps, and DFT finished it. No distortion of lower symmetry was looked for, except any that an order of spins or orbitals brings, so the crystal may be unstable against one.", "The values with spin–orbit coupling rest on a further run, with no atom moved. All the others leave it out. In our tests on four compounds of Pb, formation energies lay 0.12 eV per atom below measured enthalpies on average without the coupling, and 0.03 below with it.", "The hull is built from a list of measured and predicted phases of these elements, in the same method. Most of those were relaxed by a learned potential and then loosely by DFT, which in a few left the potential's cell as it was.", "Without spin–orbit coupling, which lowers free atoms of Tl, Pb, Bi and Po, the cohesive energy is too high.", "A label such as Pb1 counts that element's sites, in the structure's order.", "The formation energy is relative to fcc Pb, α-rhombohedral B and orthorhombic S₈.", "Our list of phases has no other structure of this formula, so none was compared.", "Without spin–orbit coupling, the gap in r²SCAN of a compound of Pb, Bi or Po can be far wider than the real one, as it is in PbTe and Bi₂Te₃.", "With spin–orbit coupling a gap in r²SCAN is usually too narrow, so it needn't be nearer the real one than the gap without."], "caution": "Some of these results are doubtful; see the notes after them.", "values": {"formation_energy_eV_per_atom": -0.604, "energy_above_hull_meV_per_atom": 0, "cohesive_energy_eV_per_atom": 4.25, "band_gap_eV": 1.99, "gap_is_direct": false, "least_direct_gap_eV": 2.04, "density_g_per_cm3": 5.37, "volume_Å3_per_atom": 20.48, "magnetic_order": "none", "formation_energy_with_spin_orbit_eV_per_atom": -0.551, "band_gap_with_spin_orbit_eV": 1.58, "least_direct_gap_with_spin_orbit_eV": 1.6, "dimensions_of_bonding": 3, "is_polar": false, "nearest_neighbours_Å": {"B–S": 1.91, "Pb–S": 2.78}, "neighbours": {"Pb1 and Pb2": "7 S at 2.78 to 3.39 Å [more S from 3.57 Å]", "B1 and B2": "4 S at 1.91 to 1.95 Å", "S1 and S2": "2 B at 1.91 Å (105° apart) and 2 Pb at 3.14 to 3.32 Å", "S3": "2 B at 1.93 and 1.94 Å (108° apart) and 3 Pb (1 at 3.03, 1 at 3.21 and 1 at 3.25 Å)", "S4": "1 B at 1.91 Å and 4 Pb at 2.85 to 3.39 Å", "S5": "1 B at 1.93 Å and 3 Pb (1 at 2.78, 1 at 2.82 and 1 at 3.10 Å)", "S6": "2 B at 1.93 and 1.95 Å (105° apart) and 2 Pb at 2.85 and 3.37 Å"}, "shortest_distances_of_other_pairs_Å": {"Pb–B": 3.19}, "lowest_mixture_of_other_formulas": [{"formula": "PbB2S4", "space_group": "P2_1/c", "share_of_atoms": 0.778, "formation_energy_eV_per_atom": -0.569, "structure_is_by_analogy": true}, {"formula": "PbS", "space_group": "Fm-3m", "share_of_atoms": 0.222, "formation_energy_eV_per_atom": -0.666, "structure_is_from": "the Materials Project"}], "energy_above_that_mixture_meV_per_atom": -14}, "measured": ["Measured on Pb2B2S5 (tetragonal): density 5.4 g/cm³ (directly measured, not X-ray).", "Measured on Pb2B2S5 (tetragonal): density 5.55 g/cm³ (X-ray density).", "Measured: volume 19.92 Å³/atom (diffraction)."], "structure": {"cell": {"a": 9.702, "c": 15.662}, "sites": [["Pb", "8b", 0.0491, 0.3537, 0.0876], ["Pb", "8b", 0.0575, 0.7663, 0.07], ["B", "8b", 0.068, 0.0942, 0.8157], ["B", "8b", 0.0741, 0.7718, 0.8192], ["S", "4a", 0.4016, 0.4016, 0], ["S", "4a", 0.7356, 0.7356, 0], ["S", "8b", 0.066, 0.934, 0.6098], ["S", "8b", 0.0717, 0.2515, 0.8885], ["S", "8b", 0.0737, 0.6157, 0.8955], ["S", "8b", 0.0947, 0.235, 0.2517]], "relaxed_in": "r²SCAN", "before_relaxation": {"source": "a calculated one from the Materials Project", "space_group": "P4_12_12", "cell": {"a": 9.706, "c": 15.648}, "sites": [["Pb", "8b", 0.0498, 0.3553, 0.0879], ["Pb", "8b", 0.0569, 0.7673, 0.0702], ["B", "8b", 0.069, 0.0938, 0.8156], ["B", "8b", 0.0749, 0.7714, 0.8194], ["S", "4a", 0.4024, 0.4024, 0], ["S", "4a", 0.7362, 0.7362, 0], ["S", "8b", 0.0663, 0.9329, 0.6099], ["S", "8b", 0.0728, 0.251, 0.8886], ["S", "8b", 0.0745, 0.6159, 0.8961], ["S", "8b", 0.094, 0.2356, 0.252]]}}, "notes_on_the_results": {"notes": ["Its formula gives only the ratio of its atoms. Judged by their distances, some form B4S10 groups.", "Through its 7 S, Pb1 shares a face with 1 B, edges with 4 Pb and 1 B, and corners with 7 Pb and 5 B. Through its 7 S, Pb2 shares a face with 1 Pb, edges with 1 Pb and 3 B, and corners with 8 Pb and 5 B. Through its 4 S, B1 shares a face with 1 Pb, an edge with 1 Pb, and corners with 6 Pb and 3 B (B–S–B 105 to 108°). Through its 4 S, B2 shares edges with 3 Pb, and corners with 4 Pb and 3 B (B–S–B 105 to 108°).", "The relaxed crystal is itself among the listed phases, one from the Materials Project, and the Materials Project or the COD lists a sample in its space group.", "No moments survive from a start with parallel spins.", "The band gap is indirect, from a point near k = (0, 0, 0.33) to X. The least direct gap lies at Γ. Here k is in the reciprocal axes of the conventional cell.", "Its band edges weren't searched for again with spin–orbit coupling, so its gap with that may be too wide."]}, "run_times": {"relaxation_and_ground_state": ["The learned potential PET-MAD, first guess at the structure, which DFT may not use (72 atoms): 13 s on 4 vCPUs (Intel Xeon).", "r²SCAN single point, 2 runs (72 atoms): 29 s (8 k-points, spin-polarised) and 40 s (36 k-points) on 16 vCPUs (Intel Xeon).", "r²SCAN single point (72 atoms, 4 k-points): 29 s on 4 vCPUs (Intel Xeon).", "r²SCAN relaxation (72 atoms, 8 k-points, 6 steps): 43 s on 16 vCPUs (Intel Xeon).", "r²SCAN single point with band energies, 3 runs (72 atoms, 8 k-points): from 37 s (bands at 6 k-points) to 2.4 min (bands at 21 k-points) on 16 vCPUs (Intel Xeon), summing to 3.9 min.", "r²SCAN+SOC single point with band energies (72 atoms, 4 k-points, bands at 11 k-points): 2.0 min on 16 vCPUs (Intel Xeon).", "Together these used 2.1 vCPU-hours."]}}